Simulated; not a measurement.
{"formula": "Nb2O5", "space_group": "C2/c", "property": "Raman spectrum", "method": {"name": "harmonic modes at Γ, from force constants, Born charges and Raman tensors by perturbation theory in r²SCAN, with Placzek's formula for a powder's areas at 532 nm and 300 K, off resonance", "program": "The DFT code, with our own scripts for the modes, their symmetries and their areas", "known_error": "In our tests on 40 insulators, half of 110 measured Raman lines were met within 1.4%, and nine in ten within 7%; the line of largest area was the one that is measured strongest in 8 of 10 crystals (whose spectra we took from memory), and no efficiency was set against a measured one."}, "notes": ["Strongest means of largest area. Widths aren't calculated, and a narrow line may stand taller.", "The remaining notes are on the crystal's structure and ground state.", "In a wide-gap oxide of Ti, V, Nb, Ta, Mo or W, the gap in r²SCAN is typically 0 to 15% below the measured edge of absorption, by our tests."], "values": {"lines_allowed_by_symmetry": 21, "strongest_line_cm-1": 743, "strongest_line_percent_of_area": 29, "strongest_line_efficiency_1e-9_per_cm_per_sr": 1900, "total_efficiency_1e-9_per_cm_per_sr": 6600, "lines": [{"frequency_cm-1": 103, "symmetry": "Bg", "area_percent_of_strongest": 2, "kinetic_energy_and_motion": "Nb 93%"}, {"frequency_cm-1": 115, "symmetry": "Ag", "area_percent_of_strongest": 25, "kinetic_energy_and_motion": "Nb 68%, O 32%"}, {"frequency_cm-1": 141, "symmetry": "Bg", "area_percent_of_strongest": 24, "kinetic_energy_and_motion": "Nb 86%"}, {"frequency_cm-1": 240, "symmetry": "Bg", "area_percent_of_strongest": 16, "kinetic_energy_and_motion": "O 74%, Nb 26%"}, {"frequency_cm-1": 359, "symmetry": "Ag", "area_percent_of_strongest": 34, "kinetic_energy_and_motion": "O 78%, Nb 22%"}, {"frequency_cm-1": 474, "symmetry": "Ag", "area_percent_of_strongest": 28, "kinetic_energy_and_motion": "O 77%, Nb 23%"}, {"frequency_cm-1": 591, "symmetry": "Ag", "area_percent_of_strongest": 19, "kinetic_energy_and_motion": "O 87%; stretches Nb–O"}, {"frequency_cm-1": 611, "symmetry": "Bg", "area_percent_of_strongest": 19, "kinetic_energy_and_motion": "O 89%; stretches Nb–O"}, {"frequency_cm-1": 743, "symmetry": "Ag", "area_percent_of_strongest": 100, "kinetic_energy_and_motion": "O 86%; stretches Nb–O"}, {"frequency_cm-1": 936, "symmetry": "Bg", "area_percent_of_strongest": 2, "kinetic_energy_and_motion": "O 97%; stretches Nb–O"}], "other_lines_cm-1": [173, 200, 249, 259, 284, 319, 369, 418, 427, 440], "optical_modes_by_where_symmetry_allows_them": {"Raman": "10Ag + 11Bg", "infrared": "9Au + 9Bu"}, "mean_electronic_permittivity": 5.65}, "structure": {"cell": {"a": 12.795, "b": 4.893, "c": 5.578, "beta": 104.56}, "sites": [["Nb", "8f", 0.1403, 0.2423, 0.251], ["O", "4e", 0, 0.1057, 0.25], ["O", "8f", 0.1099, 0.4453, 0.9733], ["O", "8f", 0.2055, 0.07, 0.628]], "relaxed_in": "r²SCAN", "starting_structure": "a measured one from the Crystallography Open Database"}, "ground_state": {"method": "r²SCAN", "program": "dft", "energy_above_hull_meV_per_atom": 0, "magnetic_order": "none"}, "notes_on_the_results": {"notes": ["Of the 21 lines, 10 are described in full, and 1 of the highest isn't listed at all. What is described has about 77% of the area, and takes in the 8 strongest.", "A separate calculation of its harmonic spectrum, by frozen waves, found no imaginary mode at its own wavevectors."]}, "run_times": {"this_property": ["r²SCAN DFPT Γ-point phonons, permittivity and Born charges with their ground state (14 atoms, 60 k-points, 96-point k-mesh for the field's response in a reduced basis): 2.9 min on 16 vCPUs (AMD EPYC).", "r²SCAN DFPT Raman tensors and χ⁽²⁾ with their ground state (14 atoms, 48 k-points, 6×6×6 k-mesh for the field's response in a reduced basis): 21 min on 16 vCPUs (AMD EPYC).", "Together these used 6.4 vCPU-hours."]}}